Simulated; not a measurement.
{"formula": "Sc8AlC4", "space_group": "I4/m", "property": "Bader charges", "method": {"name": "r²SCAN, with Bader's analysis of the density", "program": "our DFT code", "known_error": "In our tests on over 100 crystals, our DFT code's and VASP's mean charges of an element differed by 0.01 e in the median, and by about 0.3 e at most, in perchlorates, where our DFT code's match a calculation with all the electrons."}, "notes": ["Sites are numbered by element in the order of the structure's list, and are given only where an element's atoms differ by 0.05 e or more.", "A Bader charge is not an oxidation state: in a salt it's usually smaller, and in an alloy it also counts how the atoms share the space.", "Our own script averages the atoms' charges, and gives any maximum of the density on a bond between two like atoms of a non-metal or metalloid to those atoms.", "Electrons between the atoms, as in an electride, count as an atom's unless the density has a maximum there."], "caution": "The crystal's structure or ground state is in some doubt; see the notes after the results.", "structure": {"cell": {"a": 11.483, "c": 3.39}, "sites": [["Sc", "8h", 0.0436, 0.3403, 0], ["Sc", "8h", 0.3118, 0.3513, 0], ["Al", "2a", 0, 0, 0], ["C", "8h", 0.1534, 0.675, 0]], "relaxed_in": "r²SCAN", "starting_structure": "a calculated one from the Alexandria database"}, "values": {"mean_charges_e": {"Sc": 1.46, "Al": -2.06, "C": -2.41}, "charges_of_unlike_sites_e": {"Sc1": 1.37, "Sc2": 1.56}, "mean_basin_volumes_Å3": {"Sc": 12.8, "Al": 43.0, "C": 19.5}}, "ground_state": {"method": "r²SCAN", "program": "our DFT code", "energy_above_hull_meV_per_atom": 97, "magnetic_order": "ferromagnetic"}, "notes_on_the_results": {"notes": ["The remaining notes are on the crystal's structure and ground state.", "DFT often gives a metal weak moments that the real one lacks, so this one's may not be real."]}, "run_times": {"this_property": ["Our DFT code, r²SCAN single point with Bader charges (13 atoms, 540 k-points, spin-polarised): 32 s on 16 vCPUs (AMD EPYC)."]}}